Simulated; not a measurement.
{"formula": "KYbW2O8", "space_group": "C2/c", "property": "relaxed structure and ground state", "method": {"name": "PBEsol", "program": "dft", "in_general": "The crystal is relaxed with density functional theory in a plane-wave PAW code, using PBEsol, a GGA functional, with spin. DFT starts from a learned potential's guess (PET-MAD or PET-OMat) where that lies near the starting structure, and from the starting structure too where the guess goes far. A few collinear magnetic orders are tried wherever a moment survives, and the relaxation keeps the starting symmetry unless such an order lowers it. All this is at 0 K, for perfectly ordered crystals, without zero-point energy, spin–orbit coupling, a Hubbard U or long-range dispersion forces.", "caveats": ["PBEsol puts Yb's filled 4f levels too high, which narrows the gap of a compound of divalent Yb or closes it, and its volume can be 10% too small.", "The ground state's runs didn't search the filling of the open d or f shell, so a state of lower energy, perhaps with a gap, may have been missed."]}, "notes": ["PBEsol puts Yb's filled 4f levels too high, which narrows the gap of a compound of divalent Yb or closes it, and its volume can be 10% too small."], "values": {"volume_Å3_per_atom": 12.86, "density_g_per_cm3": 7.61, "formation_energy_eV_per_atom": -2.465, "band_gap_eV": 0.0, "magnetic_order": "ferromagnetic", "net_spin_moment_μB_per_formula_unit": 1.0, "largest_atomic_spin_moment_μB": 0.84}, "structure": {"cell": {"a": 10.637, "b": 10.29, "c": 7.454, "beta": 130.81}, "sites": [["K", "4e", 0, 0.2037, 0.25], ["Yb", "4e", 0, 0.7719, 0.25], ["W", "8f", 0.1983, 0.4991, 0.7342], ["O", "8f", 0.0212, 0.3907, 0.9682], ["O", "8f", 0.126, 0.0858, 0.6879], ["O", "8f", 0.1922, 0.4267, 0.4472], ["O", "8f", 0.22, 0.1584, 0.1224]], "relaxed_in": "PBEsol", "starting_structure": "a calculated one from the Materials Project", "before_relaxation": {"space_group": "C2/c", "cell": {"a": 11.215, "b": 10.847, "c": 7.488, "beta": 131.01}, "sites": [["K", "4e", 0, 0.2136, 0.25], ["Yb", "4e", 0, 0.7749, 0.25], ["W", "8f", 0.1947, 0.4967, 0.7015], ["O", "8f", 0.01, 0.3902, 0.961], ["O", "8f", 0.1493, 0.1068, 0.7021], ["O", "8f", 0.1848, 0.4412, 0.4371], ["O", "8f", 0.1944, 0.1422, 0.1247]]}}, "notes_on_the_results": {"notes": ["Relaxed KYbW₂O₈: space group C2/c, 24 atoms in the primitive cell, 12.86 Å³ per atom, 7.61 g/cm³", "Neighbours: K has 12 O at 2.77 to 3.42 Å [2 more O at 3.81 Å]. Yb has 8 O (6 at 2.23 to 2.28 and 2 at 2.73 Å). W has 6 O at 1.79 to 2.23 Å [WO₆ octahedron, uneven bonds, angles 72 to 105°]. O1 has 2 W at 1.97 and 2.09 Å, 1 Yb at 2.24 Å and 1 K at 2.96 Å. O2 has 1 W at 1.79 Å, 1 Yb at 2.23 Å and 2 K at 2.86 and 3.42 Å. O3 has 2 W at 1.80 and 2.23 Å (135° apart) and 2 K at 2.77 and 2.82 Å. O4 has 1 W at 1.82 Å, 2 Yb at 2.28 and 2.73 Å and 1 K at 3.08 Å. The shortest W–W distance is 3.28 Å, Yb–W 3.54 Å, K–W 3.66 Å and K–Yb 3.74 Å.", "DFT ends in this structure both from the starting structure and from a learned potential's guess.", "Formation energy: −2.465 eV per atom, from bcc K (space group Im-3m), fcc Yb (space group Fm-3m), bcc W (space group Im-3m) and O₂ molecules.", "Magnetism: ferromagnetic, with a net moment of 1.00 μB per formula unit (μ₀M = 0.075 T). The moments within atomic spheres, whose radii are about 0.4 of each atom's shortest bond and so grow with it, are Yb 0.84, O1 0.03 μB.", "This is the lowest state found from 14 collinear starts. On the structure relaxed from parallel spins, rougher runs with fewer k-points give the states these energies in meV per Yb, by the share of Yb–Yb pairs that are opposed: parallel, 0; none at 4.06 Å and half at 5.99 Å, +5.4; none at 4.06 Å and all at 5.99 Å, +9.4; half at 4.06 Å and half at 5.99 Å, +10.0; all at 4.06 Å and all at 5.99 Å, +17.7. With the full k-points, and relaxed only where that promised a gain, the best other state lies 5.0 meV per Yb higher. The list leaves out further states, from +11.1 up.", "Band gap (PBEsol): none, so it is a metal. Its Fermi level lies less than 0.1 eV below a gap of about 3.0 eV, with 2 holes between them for every 24 atoms. The density of states at the Fermi level, averaged over about 0.1 eV, is 0.99 per eV per atom. Its spin polarisation is 100%, in favour of the minority spin. It is a half-metal: the majority spin has a gap of 3.39 eV, with the Fermi level 0.35 eV above the gap's lower edge."]}, "run_times": {"this_calculation": ["The learned potential PET-MAD, first guess at the structure, which DFT may not use (24 atoms): 14 s on 4 vCPUs (AMD EPYC).", "PBEsol single point, 6 runs (24 atoms): from 12 s (60 k-points, light settings) to 2.2 min (60 k-points, spin-polarised, light settings) on 4 vCPUs (AMD EPYC), summing to 6.2 min.", "PBEsol single point, 14 runs (spin-polarised): from 22 s (24 atoms, 4×4×4 k-mesh, light settings) to 11 min (48 atoms, 180 k-points) on 16 vCPUs, summing to 27 min.", "PBEsol relaxation, 3 runs (24 atoms, spin-polarised): from 21 s (48 k-points, 2 steps) to 6.5 min (5×5×5 k-mesh, 12 steps) on 16 vCPUs, summing to 10 min.", "PBEsol single point with band energies, 3 runs (24 atoms, 360 k-points, spin-polarised): from 2.0 min (bands at 43 k-points) to 3.5 min (bands at 213 k-points) on 16 vCPUs, summing to 8.2 min.", "Together these used 13 vCPU-hours."]}}